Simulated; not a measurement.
{"formula": "Y5Zr", "space_group": "Cm", "property": "electric field gradients and quadrupole couplings", "method": {"name": "r²SCAN", "program": "dft", "known_error": "In our tests on 74 crystals, none a known magnet or with a U, 83 quadrupole couplings lay typically 10% from the measured ones, but small ones can be far off, and in four salts with nearly degenerate d orbitals Fe's Mössbauer splittings were mostly 1.6 to 3 times too large."}, "notes": ["The gradients are for atoms at rest. Vzz is the tensor's principal value of largest size. A coupling is the size of eQVzz/h, for the isotope's tabulated quadrupole moment Q (Stone, IAEA, INDC(NDS)-0833, 2021). A site's number counts its element's sites in the structure's order.", "The gradients are those of the magnetic state, whose order, uneven filling of the orbitals or slight distortion can give a site a gradient or an asymmetry that the structure's symmetry forbids. Where it makes a site's atoms differ, the largest is given. An NQR line leaves out the hyperfine field of that order, which would split it.", "The remaining notes are on the crystal's structure and ground state.", "r²SCAN can give a metal moments that are too large, or that the real one lacks, and can choose the wrong order."], "caution": "Some of these results are doubtful; see the notes after them.", "values": {"sites": {"Y1": {"Vzz_1e21_V_per_m2": -2.31, "asymmetry": 0.73}, "Y2": {"Vzz_1e21_V_per_m2": 2.09, "asymmetry": 0.38}, "Y3": {"Vzz_1e21_V_per_m2": -3.94, "asymmetry": 0.87}, "Y4": {"Vzz_1e21_V_per_m2": 3.67, "asymmetry": 0.38}, "Y5": {"Vzz_1e21_V_per_m2": -1.77, "asymmetry": 0.42}, "Zr": {"Vzz_1e21_V_per_m2": -4.93, "asymmetry": 0.96, "Vzz_axis": "along b (towards a neighbouring Zr)", "isotope": "91Zr", "quadrupole_coupling_size_MHz": 21.0, "highest_NQR_line_MHz": 5.58}}}, "structure": {"cell": {"a": 12.944, "b": 3.584, "c": 8.402, "beta": 104.09}, "sites": [["Y", "2a", 0, 0, 0], ["Y", "2a", 0.0619, 0, 0.5771], ["Y", "2a", 0.3322, 0, 0.646], ["Y", "2a", 0.3759, 0, 0.2655], ["Y", "2a", 0.7193, 0, 0.9306], ["Zr", "2a", 0.6655, 0, 0.3158]], "relaxed_in": "r²SCAN", "starting_structure": "a calculated one from the Alexandria database"}, "ground_state": {"method": "r²SCAN", "program": "dft", "energy_above_hull_meV_per_atom": 69, "magnetic_order": "antiferromagnetic"}, "notes_on_the_results": {"notes": ["At Y1, Y2, Y3, Y4 and Y5, a coarser mesh of k-points may change the gradient by up to a quarter, or by 0.04 × 10²¹ V/m² where it is small.", "Where the asymmetry is near 1, Vzz's sign and axis say little."]}, "run_times": {"this_property": ["r²SCAN single point with electric field gradients, 2 runs (12 atoms, spin-polarised): 2.7 min (240 k-points) and 4.9 min (480 k-points) on 16 vCPUs (AMD EPYC)."]}}